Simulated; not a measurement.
{"formula": "Cs2KMnF6", "space_group": "I4/mmm", "property": "a first look at the mean thermal expansion and, from orthorhombic up, each axis's", "method": {"name": "quasi-harmonic phonons in a learned potential, starting from the crystal as relaxed in r²SCAN+U (U = 1.7 eV on Mn)", "program": "the learned potential PET-OMat", "settings": {"potential": "PET-OMat"}, "run_in": "PET-OMat", "by_quantity": ["bulk modulus: PET-OMat, Reuss's bound at 300 K, on a structure that the potential relaxed and DFT didn't", "Grüneisen parameter: PET-OMat, quasi-harmonic to first order, on a structure that the potential relaxed and DFT didn't, at 300 K", "heat capacity: PET-OMat, quasi-harmonic to first order, at constant pressure, on a structure that the potential relaxed and DFT didn't, at 300 K", "linear thermal expansion: PET-OMat, quasi-harmonic to first order, on a structure that the potential relaxed and DFT didn't, at 300 K; a mean over directions"], "in_general": "The potential, not DFT, relaxes the crystal, whose phonons are calculated with it pulled and pushed. Grüneisen's relation gives the expansion, at the volume of 0 K. A potential's phonons can change erratically with strain. Which axis expands most is often wrong. The potential gives the forces and stresses. Our own scripts relax the crystal and take its compliance and force constants by finite differences, phonopy interpolates those, and the scripts sum over the modes.", "caveats": ["This first-order formula was chosen here over the full quasi-harmonic one because it matched measured expansions better, and this crystal may have been among those compared."]}, "caution": "Some of these results are doubtful; see the notes after them.", "structure": {"cell": {"a": 6.293, "c": 9.332}, "sites": [["Cs", "4d", 0, 0.5, 0.25], ["K", "2a", 0, 0, 0], ["Mn", "2b", 0, 0, 0.5], ["F", "4e", 0, 0, 0.2743], ["F", "8h", 0.2893, 0.2893, 0]], "relaxed_in": "r²SCAN+U (U = 1.7 eV on Mn)", "starting_structure": "a calculated one from the Materials Project"}, "values": {"mean_linear_thermal_expansion_at_300_K_by_a_learned_potential_in_10⁻⁶/K": 33.5, "mean_linear_thermal_expansion_from_300_to_1000_K_by_a_learned_potential_in_10⁻⁶/K": null, "mean_Grüneisen_parameter_at_300_K_by_a_learned_potential": 1.57, "thermal_pressure_coefficient_at_300_K_by_a_learned_potential_in_MPa/K": 3.02, "Reuss_bulk_modulus_at_300_K_by_a_learned_potential_in_GPa": "26.2 (and 31.7 at 0 K without vibrations)", "heat_capacity_at_constant_pressure_at_300_K_by_a_learned_potential_in_J/(K·mol_of_atoms)": 23.9, "thermal_expansion_along_a_at_300_K_by_a_learned_potential_in_10⁻⁶/K": 34.3, "thermal_expansion_along_b_at_300_K_by_a_learned_potential_in_10⁻⁶/K": 34.3, "thermal_expansion_along_c_at_300_K_by_a_learned_potential_in_10⁻⁶/K": 32.1}, "notes_on_the_results": {"notes": ["Thermal expansion, quasi-harmonic to first order, in the learned potential PET-OMat, which learned PBE. The potential itself relaxed the crystal, to 19.54 Å³ per atom, and every value here is for that structure, which DFT didn't relax. The phonons are on a dense mesh, with the crystal pulled and pushed a little. The axes are those of its cell in I4/mmm, with a = 6.42 and c = 9.49 Å. The values along them are very unsure: the length of our pulls alone can part two equivalent directions by 10 × 10⁻⁶/K, as it did when hcp Zr was treated as orthorhombic. It leaves out electrons, spins, defects, melting and other changes of phase, and any anharmonicity beyond the modes' shift with strain. PET-OMat learned the oxides and fluorides of Mn with a Hubbard U. PET-OMat takes no spins as input, and learned mostly from parallel ones.", "At 300 K the mean linear coefficient is 33.5 × 10⁻⁶/K: 34.3 across c and 32.1 along c. The mean coefficient is 26.4 at 100 K, 31.8 at 200 K, 34.3 at 400 K and 34.6 at 500 K. By 700 K its length along an axis has changed by over 1.7%, beyond which this first-order theory isn't trusted. At face value, and if the crystal stays solid, it gives an average of 34.7 from 300 to 1000 K, which isn't counted as a result. The modes and the stiffness are kept as at 0 K, so a real crystal's coefficient usually rises further when hot.", "At 300 K the coefficient is the mean Grüneisen parameter, 1.57, times the heat capacity, 1.92 J/(K cm³), over three times the bulk modulus, 30.0 GPa by Reuss's bound, all at the volume that zero-point motion gives at 0 K. The first two multiply to the thermal pressure coefficient, by which the pressure rises at fixed volume: 3.02 MPa/K.", "The lowest third of the modes, at 57 cm⁻¹ on average and with 58% of their kinetic energy on Cs, have a Grüneisen parameter of 2.28, and add 17.6 × 10⁻⁶/K to the mean coefficient. For the middle third (148 cm⁻¹, 65% on F) those are 1.47 and 10.9, and for the highest (347 cm⁻¹, 79% on F) 0.81 and 5.0.", "If the cell were held, the thermal pressure would grow by 3.07 across c and 2.92 along c, in MPa/K. The compliances that turn that into strain, at the volume of 0 K, are S₁₁ + S₁₂ = 15.6, S₁₃ = −4.74 and S₃₃ = 21.0 per TPa.", "Zero-point motion changes the static crystal's volume by +0.99%, and warming to 300 K by a further +2.37%. That takes the bulk modulus from the static crystal's 31.7 GPa to 26.2. The heat capacity at 300 K is 22.8 J/(K·mol of atoms) at constant volume, and 23.9 at constant pressure."], "on_the_method": {"caveats": ["The phonons are on a dense mesh, with the crystal pulled and pushed a little. The axes are those of its cell in I4/mmm, with a = 6.42 and c = 9.49 Å. The values along them are very unsure: the length of our pulls alone can part two equivalent directions by 10 × 10⁻⁶/K, as it did when hcp Zr was treated as orthorhombic. It leaves out electrons, spins, defects, melting and other changes of phase, and any anharmonicity beyond the modes' shift with strain."]}}, "run_times": {"this_calculation": ["The learned potential PET-OMat, relaxation (10 atoms): 13 s on 4 vCPUs (AMD EPYC).", "The learned potential PET-OMat, relaxation, and quasi-harmonic phonons in supercells (10-atom unit cell): 67 s on 4 vCPUs (AMD EPYC).", "Together these used 5.3 vCPU-minutes."]}}